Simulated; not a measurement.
{"material": "amorphous Si₉₃Sr₇ oxide", "nominal_atomic_percent": {"O": 65.87, "Si": 31.74, "Sr": 2.39}, "how_its_cells_were_made": "The learned potential PET-MAD-S 1.6 cooled 6 melts of about 100 atoms (starting temperature 4100 to 4500 K) at 90 to 99 K/ps, with its pressure corrected to DFT's, to 45% of their starting temperature, and then to 300 K in a few ps. VASP, in r²SCAN+rVV10 without spin, then relaxed each glass's atoms and volume at 0 K. Springs kept the hot anions from pairing. So fast a quench leaves more disorder than a real glass has, and the composition may really crystallise or unmix.", "cell": "Number 5 of 6. One cell's values scatter about the glass's.", "atoms_in_the_cell": {"O": 65, "Si": 31, "Sr": 3}, "structure": {"method": "A learned potential's quench, last relaxed in r²SCAN+rVV10 by our DFT code.", "cubic_cell_side_angstrom": 11.397, "positions_angstrom": {"O": [[2.07, 10.87, 6.57], [6.81, 0.21, 1.77], [0.87, 0.21, 1.93], [8.86, 5.85, 8.71], [4.08, 0.93, 6.13], [7.93, 6.75, 5.79], [2.45, 3.15, 10.24], [1.08, 2.66, 1.03], [5.9, 0.04, 4.26], [4.26, 9.83, 5.52], [3.36, 3.9, 1.31], [8.5, 11.08, 3.77], [7.36, 4.46, 6.91], [6.97, 3.33, 10.36], [6.19, 2.25, 8.27], [2.71, 6.75, 1.52], [4.94, 10.42, 0.37], [10.26, 7.94, 7.81], [0.51, 6.38, 4.82], [5.98, 2.65, 5.7], [0.29, 11.1, 8.59], [6.79, 0.65, 10.51], [9.63, 10.39, 10.12], [1.73, 8.64, 5.42], [2.32, 10.71, 3.93], [9.49, 8.81, 4.78], [4.67, 7.95, 10.88], [3.11, 1.0, 8.63], [6.23, 11.2, 6.92], [11.3, 6.16, 9.62], [7.33, 7.98, 3.51], [8.33, 2.14, 6.72], [7.35, 2.05, 3.51], [9.56, 4.91, 5.23], [6.36, 6.95, 9.1], [8.94, 11.03, 6.94], [7.15, 4.55, 4.31], [7.49, 9.72, 8.68], [11.16, 0.88, 11.0], [2.41, 0.75, 11.21], [7.4, 9.72, 11.37], [5.03, 5.29, 10.59], [9.68, 1.33, 8.84], [0.97, 1.54, 4.25], [1.83, 2.15, 6.72], [10.16, 5.78, 0.74], [3.1, 7.02, 4.04], [11.16, 5.5, 7.24], [0.58, 7.63, 0.23], [2.6, 9.22, 0.77], [6.07, 4.01, 1.22], [4.84, 5.72, 2.62], [3.65, 6.59, 8.78], [7.53, 5.75, 11.08], [4.65, 8.34, 2.11], [7.28, 9.12, 6.05], [1.32, 5.1, 11.33], [10.75, 1.48, 6.31], [4.68, 1.98, 10.45], [8.63, 7.9, 10.25], [1.06, 8.17, 2.86], [4.96, 3.24, 3.39], [11.07, 10.67, 4.12], [0.49, 3.83, 5.39], [9.78, 9.37, 2.1]], "Si": [[6.19, 2.01, 9.87], [6.46, 10.99, 0.33], [0.61, 2.24, 5.65], [4.22, 8.99, 0.64], [2.06, 3.75, 0.36], [2.68, 9.98, 5.33], [3.16, 1.65, 10.1], [3.89, 6.99, 2.61], [10.33, 6.48, 8.33], [1.0, 1.09, 0.59], [10.63, 0.19, 9.63], [4.74, 4.2, 2.11], [1.55, 7.49, 4.25], [7.17, 0.44, 3.32], [0.93, 0.08, 3.52], [6.37, 3.13, 4.2], [1.67, 8.01, 1.33], [5.18, 11.2, 5.68], [6.93, 2.89, 6.98], [7.98, 5.18, 5.57], [9.46, 1.17, 7.25], [11.09, 5.21, 5.63], [8.33, 9.49, 10.05], [7.51, 10.23, 7.16], [9.68, 9.94, 3.55], [11.4, 6.13, 11.27], [2.77, 0.88, 7.07], [4.86, 6.74, 9.77], [7.82, 6.6, 9.7], [7.96, 8.14, 4.93], [6.39, 4.6, 11.16]], "Sr": [[8.56, 7.45, 1.53], [1.96, 5.09, 8.67], [11.14, 9.73, 6.73]]}}, "density": {"method": "The volume that VASP's r²SCAN+rVV10 gave after the learned potential's quench.", "known_error": "It was 4% from the measured density (root mean square) in 45 oxide glasses and dense films.", "g_per_cm3": 2.44}, "thermal_conductivity": {"method": "Calculated by the harmonic theory of Allen and Feldman, in r²SCAN+rVV10 without spin, by our plane-wave PAW DFT code. That relaxed the cell's atoms again at its volume, to 0.003 eV/Å, and found its force constants by perturbation theory, at 500 eV and Γ. They were interpolated to 4×4×4 wavevectors, with the long-ranged forces of the Born charges. A mode's diffusivity sums its couplings to the others by the heat flux, and we gave that sum's delta function a Gaussian's standard deviation of 1.5 meV, which is four spacings of the lower half of the modes. The modes have Bose–Einstein statistics, and the structure is frozen at every temperature. Anharmonicity, the long free paths of sound waves, any electrons' heat and a film's interfaces are left out.", "known_error": "It usually reads low, and it failed its check on films. For about 55 bulk oxide glasses at room temperature, it gave a median 0.8 of the measured value, and 0.65 to 1.1 for eight in ten. About a quarter of those were measured as diffusivities, which we multiplied by our own heat capacities. For 19 oxide and nitride films the median was 0.8 too, but that range was 0.5 to 1.6, and it predicted the changes between one laboratory's films no better than assuming none. In–Zn and In–Ga–Zn oxides read 0.45 to 0.75, and no oxide of Hf or Zr could be checked. Other temperatures are nearly unchecked, and the cold values can be much lower still, as Si₃N₄'s was at 100 K.", "at_300_k_w_per_m_k": 0.834, "along_x_y_and_z_at_300_k_w_per_m_k": [0.824, 0.828, 0.851], "by_temperature_w_per_m_k": {"100 K": 0.418, "150 K": 0.577, "200 K": 0.69, "250 K": 0.772, "300 K": 0.834, "400 K": 0.922, "500 K": 0.979, "600 K": 1.02}}, "dielectric_response": {"method": "Perturbation theory in r²SCAN+rVV10 by our DFT code, on a shifted 2×2×2 mesh, with the ions' part from the harmonic modes at Γ. One soft mode can dominate that part in a cell.", "known_error": "These weren't themselves checked against measurements. In 356 oxide cells both constants were a median 2% above those of a method in VASP, whose static constant erred by about 25% against measured oxides. That one was 1.6 to 1.8 times too high for five of nine films with much La or Zr, and only 0.4 to 0.6 of the four highest measured constants, those of Nb₂O₅, SrTa₂O₆, LaLuO₃ and a bismuth borate.", "electronic_dielectric_constant": 2.23, "static_dielectric_constant": 4.39, "mean_born_charges_e": {"O": -1.63, "Si": 3.19, "Sr": 2.34}}, "run_times": ["r²SCAN+rVV10 relaxation, perturbation theory with a field and Allen–Feldman sums in our DFT code (99 atoms): 395 s on 16 vCPUs (AMD EPYC)."]}